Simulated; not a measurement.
{"formula": "Ni2RhGe", "space_group": "P2_1", "property": "plasma frequency and Fermi velocity", "method": {"name": "r²SCAN", "program": "The DFT code and BoltzTraP2 26.3.1", "known_error": "In our tests on 28 metals, its plasma frequencies missed the measured ones by 13% in the median and were mostly too high, most of all in the magnets Fe and FeSn, at 1.7 and 2.6 times the measured."}, "notes": ["BoltzTraP2 interpolated the bands from 815 irreducible k-points. The sums over the Fermi surface are at 300 K, without spin–orbit coupling. The plasma frequency is Drude's, unscreened. All electrons are taken to have one mean free path λ, which isn't calculated. Correlations that make electrons heavier are left out.", "These are the figures of the magnetic order that is given, and can change much with that order."], "caution": "The crystal's structure or ground state is in some doubt; see the notes after the results.", "values": {"plasma_frequency_eV": 2.67, "rms_fermi_velocity_1e5_m_per_s": 1.99, "resistivity_times_mean_free_path_1e-16_ohm_m2": 16.1, "lowest_plasma_frequency_eV": 2.38, "highest_plasma_frequency_eV": 3.06, "resistivity_times_mean_free_path_along_best_axis_1e-16_ohm_m2": 13.6, "resistivity_times_mean_free_path_along_worst_axis_1e-16_ohm_m2": 18.2}, "structure": {"cell": {"a": 4.282, "b": 5.35, "c": 4.291, "beta": 100.34}, "sites": [["Ni", "2a", 0.2112, 0, 0.2105], ["Ni", "2a", 0.2809, 0.7489, 0.7181], ["Rh", "2a", 0.2824, 0.2517, 0.715], ["Ge", "2a", 0.2221, 0.5004, 0.2201]], "relaxed_in": "r²SCAN", "starting_structure": "a calculated one from the Alexandria database"}, "ground_state": {"method": "r²SCAN", "program": "dft", "energy_above_hull_meV_per_atom": 71, "magnetic_order": "antiferromagnetic"}, "notes_on_the_results": {"notes": ["The plasma frequency is 3.06 eV at 13° from c, 2.53 along b and 2.38 at 13° from the normal to the bc plane, with a root mean square of 2.67. On their own k-mesh, these sums have 0.83 states per eV and atom at the Fermi level.", "The resistivity times λ is 13.6 × 10⁻¹⁶ Ω m² at 14° from [10−1], 17.4 at 14° from [101] and 18.2 along b, with a harmonic mean of 16.1.", "The remaining notes are on the crystal's structure and ground state.", "The crystal's structure is within 0.1 Å of space group C222_1.", "The crystal's relaxation began in space group I-4m2 with 4 atoms in the primitive cell, and didn't keep that symmetry.", "DFT often gives a metal weak moments that the real one lacks, so this one's may not be real.", "Against the structure on which the magnetic orders were first compared, the lowest one's relaxation strains the crystal by up to 1.3% and shifts atoms by up to 0.22 Å."]}, "run_times": {"this_property": ["r²SCAN single point with band energies, 7 runs (16 atoms, 1,200 k-points, spin-polarised): from 1.8 min (bands at 320 k-points) to 5.2 min (bands at 271 k-points) on 16 vCPUs, summing to 26 min.", "BoltzTraP2, band interpolation and Boltzmann transport, 3 runs (16 atoms, 22 bands): from 9 s (124 irreducible k-points) to 10 s (815 irreducible k-points) on 4 vCPUs (AMD EPYC), summing to 28 s.", "Together these used 7.1 vCPU-hours."]}}